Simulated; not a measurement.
{"formula": "Ti3Ge", "space_group": "Cmcm", "property": "electric field gradients and quadrupole couplings", "method": {"name": "r²SCAN", "program": "dft", "known_error": "In our tests on 74 crystals, none a known magnet or with a U, 83 quadrupole couplings lay typically 10% from the measured ones, but small ones can be far off, and in four salts with nearly degenerate d orbitals Fe's Mössbauer splittings were mostly 1.6 to 3 times too large."}, "notes": ["The gradients are for atoms at rest. Vzz is the tensor's principal value of largest size. A coupling is the size of eQVzz/h, for the isotope's tabulated quadrupole moment Q (Stone, IAEA, INDC(NDS)-0833, 2021). A site's number counts its element's sites in the structure's order.", "The gradients are those of the magnetic state, whose order, uneven filling of the orbitals or slight distortion can give a site a gradient or an asymmetry that the structure's symmetry forbids. Where it makes a site's atoms differ, the largest is given. An NQR line leaves out the hyperfine field of that order, which would split it."], "caution": "Some of these results are doubtful; see the notes after them.", "values": {"sites": {"Ti1": {"Vzz_1e21_V_per_m2": 2.49, "asymmetry": 0.83, "Vzz_axis": "along a (towards a neighbouring Ge)", "isotope": "49Ti", "quadrupole_coupling_size_MHz": 14.8, "highest_NQR_line_MHz": 2.95}, "Ti2": {"Vzz_1e21_V_per_m2": -3.91, "asymmetry": 0.74, "Vzz_axis": "at 88° to its shortest bond (to Ge)", "isotope": "49Ti", "quadrupole_coupling_size_MHz": 23.4, "highest_NQR_line_MHz": 4.71}, "Ge": {"Vzz_1e21_V_per_m2": -2.86, "asymmetry": 0.67, "isotope": "73Ge", "quadrupole_coupling_size_MHz": 13.5, "highest_NQR_line_MHz": 2.17}}}, "structure": {"cell": {"a": 5.983, "b": 9.436, "c": 4.542}, "sites": [["Ti", "4c", 0, 0.1421, 0.25], ["Ti", "8g", 0.2318, 0.4035, 0.25], ["Ge", "4c", 0, 0.6683, 0.25]], "relaxed_in": "r²SCAN", "starting_structure": "a calculated one from the Open Quantum Materials Database"}, "ground_state": {"method": "r²SCAN", "program": "dft", "energy_above_hull_meV_per_atom": 47, "magnetic_order": "antiferromagnetic", "kind_of_order_is_decided_in_this_method": false}, "notes_on_the_results": {"notes": ["At Ge, a coarser mesh of k-points may change the gradient by up to a quarter, or by 0.04 × 10²¹ V/m² where it is small.", "Where the asymmetry is near 1, Vzz's sign and axis say little.", "The remaining notes are on the crystal's structure and ground state.", "The crystal's relaxation began in space group P6_3/mmc with 8 atoms in the primitive cell, and didn't keep that symmetry.", "Another structure of this formula, one built by analogy in space group P4_2/n, lies 41 meV per atom below the crystal.", "Another structure of this formula, one from the Materials Project in space group I-4, lies 31 meV per atom below the crystal.", "The magnetic order is undecided, since the lowest states are too close to rank with confidence. DFT often gives a metal weak moments that the real one lacks, so this one's may not be real."]}, "run_times": {"this_property": ["r²SCAN single point with electric field gradients, 2 runs (16 atoms, spin-polarised): 63 s (360 k-points) and 1.7 min (720 k-points) on 16 vCPUs (AMD EPYC)."]}}